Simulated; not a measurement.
{"fragment": "C", "formula": "C", "covered_by": "O*, 18 in the cell, or 11.7 a nm²", "face": "NbSi₂(10-12)", "about": "Part of a network of reactions for the thermal atomic layer deposition of NbSi2 on itself. The slab was cut from the crystal at rev-vdW-DF2's lattice (a = 4.810, c = 6.607 Å), and is 7.6 Å thick, with its lowest 52% of atoms held and Si outermost. In rev-vdW-DF2 it had the lowest surface energy, by only 1 to 3%, of 24 endings of 6 low-index faces that aren't polar, each in its smallest cell, at chemical potentials midway between those of the film's equilibria with its two neighbouring solids. In rev-vdW-DF2's tests of this slab with Cl, CO and an adatom, a finer k-mesh than the energies' moved an energy of adsorption by up to 0.006 eV (0.5%), a wider cell (where the site was the same) by 0.01 eV (1.0%), and more held layers by 0.03 eV (2.5%), where the percentages are of those energies' mean size.", "method": "Plane-wave PAW DFT in our DFT code. rev-vdW-DF2 made the structures and vibrations, from starts that learned potentials proposed, and r²SCAN+rVV10, optB88-vdW and RPBE are single points on those structures. optB88-vdW is close kin to rev-vdW-DF2, so their agreement shows little. RPBE has no dispersion, so it binds large fragments too weakly, to the slab and to each other. A star marks what is adsorbed. Energies are electronic, with no zero-point energy unless they say so. PET-MAD ran with D3 dispersion. The slab is Nb27Si60, with its lowest 45 atoms held, in a cell of 1.53 nm² by 22.5 Å, with a dipole correction. Its k-mesh is 2×2 shifted for structures and 3×3 shifted for energies, which are extrapolated from a Gaussian smearing of 0.2 eV. Each energy had a search for lower electronic states. rev-vdW-DF2's also tested for a magnet, and the other methods have spin only where it found one. In a bond or a structure the slab's atoms are marked (s) and the layer's (l), and z is from the slab's highest atom under the layer alone. Atoms count as bonded within 1.22 times the sum of their covalent radii plus 0.1 Å, and hollows of different stacking aren't told apart. Wavenumbers are with the slab held still, so by the reduced mass the stretch of a bond to one of its atoms is too low, by up to about half where that atom is much the lighter. The layer is held still too, so the stretch of a heavy atom's bond to one of its light atoms can be several times too low. The layer's copies are spectators, and whatever the equation names is added to them. Every structure has that same count, which stay whole on the slab but are arranged anew, and its energy is taken against the layer alone, as its own search arranged it, which needn't be the lowest way. What is added can squeeze the spectators into the rest of a small cell, which can cost more than on a wide face at this coverage. Only a metal atom that is added, bare or in a complex, may bond to spectators, and not if one of its ligands is their like. Any other bond to one counts as another species, and so as another step. Whether such a layer would form, or last at a process's temperature, isn't tested here.", "the_layer_alone_in_rev-vdW-DF2": {"copies_by_their_bonds": {"O to 2 Si": 6, "O to 2 Nb and 1 Si": 6, "O to 1 Nb and 1 Si": 3, "O to 1 Nb and 2 Si": 3}, "it_rebuilds_the_face": "It moves atoms of the slab by up to about 1.2 Å."}, "known_errors": ["Against 9 binding energies of H, O and small molecules on Ru, Rh and Ir, derived from measurements, the mean absolute error was 0.33 eV (29% of the mean size) in rev-vdW-DF2, 0.49 (43%) in r²SCAN+rVV10, 0.33 (29%) in optB88-vdW and 0.29 (25%) in RPBE. In rev-vdW-DF2, all of them were too strong. RPBE's error is mostly that of NH₃ and two alkanes, which it binds too weakly or not at all. In rev-vdW-DF2, 7 differences between them of over 0.2 eV (0.61 on average) were 25% off, and 100% had the right sign. So rev-vdW-DF2 missed our pass mark (0.2 eV and 25%, with differences under 50% off and 85% right in sign). Trends between faces are barely tested. No measured case had a halogen, a precursor or a large ligand, or was on Mo or a compound.", "That check is of clean faces. Among spectators only two values were checked, water's binding among O on Ru and CO's barrier to burning among O on Rh (with 0.44 of a layer, against the measured 0.5), and the mean absolute error was 0.18 eV (20% of the mean size) in rev-vdW-DF2, 0.33 (37%) in r²SCAN+rVV10, 0.18 (21%) in optB88-vdW and 0.27 (30%) in RPBE. These are too few for a pass.", "A lower arrangement may exist. A fragment that is no step's reactant has seldom had such a start.", "Of 161 random states and tops on covered faces, a search twice as long from another seed found one lower by over 0.1 eV for 29 (18%), by 1.12 eV at most, and only a higher one for 25. It found one for 1 of the 2 that had none.", "In 14 random cases with no spin in the narrower cells, VASP's r²SCAN+rVV10 gave the saddles' heights over their two ends within 0.008 eV of this program's on average (1.0% of their mean size), and 0.04 eV at worst."], "search": "The learned potential PET-MAD relaxed 118 starts, and then 96 changes to the lowest. Some were set aside, as it bonded to a spectator (9 starts). Another learned potential relaxed the lowest again. DFT relaxed 3 of the proposed structures.", "reaction": "CH4(g) → C* + 2 H2(g)", "its_energy_eV": {"covered": {"rev-vdW-DF2": 2.11, "r²SCAN+rVV10": 2.1, "optB88-vdW": 2.08, "RPBE": 2.34, "range": "0.26 eV, 12% of their mean size (0.03 eV without RPBE)", "signs": "agree"}, "clean": {"rev-vdW-DF2": 1.77, "r²SCAN+rVV10": 2.01, "optB88-vdW": 1.73, "RPBE": 2.16}}, "rise_from_the_clean_face_eV": {"rev-vdW-DF2": 0.35, "r²SCAN+rVV10": 0.09, "optB88-vdW": 0.35, "RPBE": 0.18, "range": "0.26 eV, 107% of their mean size (0.26 eV without RPBE)", "signs": "agree"}, "in_rev-vdW-DF2": {"bonded": "C to 1 Nb and 2 Si", "bonded_on_the_clean_face": "C to 3 Nb and 3 Si", "bonds_to_the_slab_Å": {"C1–Si(s)": [1.8, 1.83], "C1–Nb(s)": [2.09]}, "bader_charge_e": -2.0, "work_function_eV": {"the_layer_alone": 5.6, "with_it": 5.74}, "wavenumbers_cm-1": "461 502 761", "to_the_nearest_spectators_Å": ["C1–O(l) 2.82", "C1–O(l) 3.03", "C1–O(l) 3.04"], "structure_Å": "C1 0.00 0.00 -0.49; Si(s) 0.27 -0.96 -2.03; Nb(s) 1.05 1.74 -0.97; Si(s) -1.59 0.78 -0.14; O(l) -1.11 -2.35 0.60; O(l) 2.43 1.47 0.54; O(l) -1.72 2.06 0.93"}, "notes_on_the_results": {"doubts": ["C*, with the layer, moves an atom of the slab by about 1.31 Å, so it doesn't simply lie on the face as that was cut."]}, "run_times": ["a search for a fragment's layers with the learned potential PET-MAD (123 atoms): 10,681 s on 16 vCPUs (AMD EPYC).", "anneals by molecular dynamics, and relaxations with a learned potential, and not DFT (105 atoms): 36 s on one shared H100.", "relaxations with a learned potential, and not DFT, 2 runs (105 to 106 atoms): 2 s each on one shared H100.", "rev-vdW-DF2 relaxation of a slab in our DFT code, 7 runs (105 to 106 atoms): 90 to 153 s each on 16 vCPUs (AMD EPYC, Intel Xeon).", "rev-vdW-DF2 single point on a slab in our DFT code, with a search for lower electronic states, 3 runs (105 to 106 atoms): 21 to 386 s each on 16 vCPUs (AMD EPYC).", "a search for a fragment's poses with the learned potential PET-MAD (88 atoms): 115 s on 16 vCPUs (Intel Xeon).", "a search for a fragment's poses among spectators with the learned potential PET-MAD (106 atoms): 1,010 s on 16 vCPUs (Intel Xeon).", "r²SCAN+rVV10 single point on a slab in our DFT code, with a search for lower electronic states, 2 runs (105 to 106 atoms): 172 to 190 s each on 16 vCPUs (AMD EPYC).", "optB88-vdW single point on a slab in our DFT code, with a search for lower electronic states, 2 runs (105 to 106 atoms): 57 to 77 s each on 16 vCPUs (AMD EPYC).", "RPBE single point on a slab in our DFT code, with a search for lower electronic states, 2 runs (105 to 106 atoms): 59 to 72 s each on 16 vCPUs (AMD EPYC, Intel Xeon).", "rev-vdW-DF2 force constants of an adsorbate by finite differences in our DFT code (106 atoms): 134 s on 16 vCPUs (AMD EPYC)."]}